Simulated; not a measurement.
{"formula": "FeCuGe4", "space_group": "I4/mcm", "property": "relaxed structure and formation energy", "method": {"name": "r²SCAN", "program": "dft", "known_error": "On magnetic metals in our tests, it missed measured formation enthalpies by 0.08 eV per atom and volumes by 2% on average. Its competing phases and elements may have used any of our builds. Put on one zero, their energies agreed within 0.13 meV per atom in nine of ten, but about one magnetic run in fifty ended in another state."}, "notes": ["A learned potential took the relaxation's first steps, and DFT finished it. No distortion of lower symmetry was looked for, except any that an order of spins or orbitals brings, so the crystal may be unstable against one.", "The hull is built from a list of measured and predicted phases of these elements, in the same method. Most of those were relaxed by a learned potential and then loosely by DFT, which in a few left the potential's cell as it was.", "In our tests the cohesive energies of 22 transition metals missed by 0.4 eV per atom on average, and a compound carries its elements' errors in proportion.", "The states at the Fermi level are averaged over about 0.1 eV.", "The formation energy is relative to ferromagnetic bcc Fe, fcc Cu and diamond Ge.", "Our list of phases has no other structure of this formula, so none was compared.", "r²SCAN puts the magnetic metals Cr, Fe and Co too low in energy beside many of their compounds, so one that has been made can seem unstable, most of all where that element is among its competing phases. In our tests, the formation energies of CoSb, Co₂P, Zr₂Co, HfCo₂, FeGe, FeSi and Cr₃Si lay about 0.1 to 0.2 eV per atom above measured ones, but those of Pt's alloys with Cr or Fe (CrPt₃, FePt, FePt₃ and Fe₃Pt) lay about as far below.", "r²SCAN can give a metal moments that are too large, or that the real one lacks, and can choose the wrong order."], "values": {"formation_energy_eV_per_atom": 0.178, "energy_above_hull_meV_per_atom": 195, "cohesive_energy_eV_per_atom": 3.83, "band_gap_eV": 0.0, "states_at_fermi_level_per_eV_per_atom": 0.38, "unenhanced_sommerfeld_coefficient_mJ_per_K2_per_mol_of_atoms": 0.89, "density_g_per_cm3": 7.65, "volume_Å3_per_atom": 14.84, "magnetic_order": "antiferromagnetic", "kind_of_order_is_decided_in_this_method": true, "net_moment_μB_per_formula_unit": 0.0, "dimensions_of_bonding": 3, "is_polar": false, "nearest_neighbours_Å": {"Fe–Ge": 2.51, "Fe–Cu": 2.53}, "neighbours": {"Fe": "8 Ge at 2.51 Å and 2 Cu at 2.53 Å", "Cu": "2 Fe at 2.53 Å and 8 Ge at 2.65 Å", "Ge": "2 Fe at 2.51 Å, 5 Ge at 2.59 to 2.91 Å and 2 Cu at 2.65 Å"}, "lowest_mixture_of_other_formulas": [{"formula": "Ge", "share_of_atoms": 0.611}, {"formula": "Fe3Ge", "space_group": "Pm-3m", "share_of_atoms": 0.222, "formation_energy_eV_per_atom": -0.075, "structure_is_from": "the Materials Project"}, {"formula": "Cu", "share_of_atoms": 0.167}], "energy_above_that_mixture_meV_per_atom": 195}, "structure": {"cell": {"a": 5.931, "c": 10.124}, "sites": [["Fe", "4a", 0, 0, 0.25], ["Cu", "4c", 0, 0, 0], ["Ge", "16l", 0.1543, 0.6543, 0.1385]], "relaxed_in": "r²SCAN", "before_relaxation": {"source": "a calculated one from the Alexandria database", "space_group": "I4/mcm", "cell": {"a": 5.97, "c": 10.199}, "sites": [["Fe", "4a", 0, 0, 0.25], ["Cu", "4c", 0, 0, 0], ["Ge", "16l", 0.1548, 0.6548, 0.1393]]}}, "run_times": {"relaxation_and_ground_state": ["The learned potential PET-OMat, first guess at the structure, which DFT may not use (12 atoms): 8 s on 4 vCPUs (AMD EPYC).", "r²SCAN single point, 10 runs (12 atoms): from 6 s (245 k-points, light settings) to 39 s (245 k-points, spin-polarised, light settings) on 4 vCPUs, summing to 3.4 min.", "r²SCAN single point, 14 runs (spin-polarised): from 11 s to 1.9 min (both of those: 24 atoms, 128 k-points, light settings) on 16 vCPUs, summing to 7.7 min.", "r²SCAN relaxation, 10 runs (spin-polarised): from 9 s (12 atoms, 245 k-points, 5 steps) to 2.8 min (24 atoms, 128 k-points, 10 steps) on 16 vCPUs, summing to 7.2 min.", "r²SCAN single point with band energies (24 atoms, 294 k-points, bands at 72 k-points, spin-polarised): 2.1 min on 16 vCPUs (Intel Xeon).", "Together these used 4.8 vCPU-hours."]}}